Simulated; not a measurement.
{"formula": "InGa2Br8", "space_group": "C2/m", "property": "relaxed structure and formation energy", "method": {"name": "r²SCAN+rVV10", "program": "dft", "known_error": "On crystals of molecules or chains in our tests, it missed measured formation enthalpies by 0.07 eV per atom and volumes by 3% on average. Its competing phases and elements may have used any of our builds. Put on one zero, their energies agreed within 0.13 meV per atom in nine of ten, but about one magnetic run in fifty ended in another state."}, "notes": ["A learned potential took the relaxation's first steps, and DFT finished it. No distortion of lower symmetry was looked for, except any that an order of spins or orbitals brings, so the crystal may be unstable against one.", "The hull is built from a list of measured and predicted phases of these elements, in the same method. Most of those were relaxed by a learned potential and then loosely by DFT, which in a few left the potential's cell as it was.", "A label such as Br1 counts that element's sites, in the structure's order.", "The formation energy is relative to fcc In, α-Ga and solid Br₂.", "Our list of phases has no other structure of this formula, so none was compared.", "Its gap is called direct or indirect in the zone of the magnetic cell, which is twice as large as the crystal's primitive cell and folds its bands.", "r²SCAN+rVV10 can choose the wrong magnetic order, or give one to a crystal that really has none."], "caution": "Some of these results are doubtful; see the notes after them.", "values": {"formation_energy_eV_per_atom": -0.867, "energy_above_hull_meV_per_atom": 62, "cohesive_energy_eV_per_atom": 2.74, "band_gap_eV": 0.41, "gap_is_direct": false, "least_direct_gap_eV": 0.49, "density_g_per_cm3": 4.14, "volume_Å3_per_atom": 32.55, "magnetic_order": "antiferromagnetic", "kind_of_order_is_decided_in_this_method": true, "net_moment_μB_per_formula_unit": 0.0, "dimensions_of_bonding": 1, "is_polar": false, "nearest_neighbours_Å": {"Ga–Br": 2.29, "In–Br": 2.91}, "neighbours": {"In": "6 Br at 2.91 Å [InBr₆ octahedron, angles 79 to 101°]", "Ga": "4 Br (1 at 2.29, 1 at 2.36 and 2 at 2.37 Å) [GaBr₄ tetrahedron, angles 103 to 113°]", "Br1": "1 Ga at 2.36 Å and 1 In at 2.91 Å (Ga–Br–In 123°)", "Br2": "1 Ga at 2.29 Å", "Br3": "1 Ga at 2.37 Å and 1 In at 2.91 Å (Ga–Br–In 87°)"}, "shortest_distances_of_other_pairs_Å": {"In–Ga": 3.66}, "lowest_mixture_of_other_formulas": [{"formula": "InGa2Br7", "space_group": "Pna2_1", "share_of_atoms": 0.455, "formation_energy_eV_per_atom": -0.911, "structure_is_by_analogy": true}, {"formula": "GaBr3", "space_group": "P2_1/c", "share_of_atoms": 0.364, "formation_energy_eV_per_atom": -0.912, "structure_is_from": "the Materials Project"}, {"formula": "InBr3", "space_group": "C2/m", "share_of_atoms": 0.182, "formation_energy_eV_per_atom": -1.007, "structure_is_from": "the Materials Project"}], "energy_above_that_mixture_meV_per_atom": 62}, "structure": {"cell": {"a": 13.647, "b": 8.066, "c": 6.537, "beta": 95.54}, "sites": [["In", "2a", 0, 0, 0], ["Ga", "4i", 0.1862, 0, 0.6329], ["Br", "4i", 0.1817, 0, 0.271], ["Br", "4i", 0.348, 0, 0.7641], ["Br", "8j", 0.0967, 0.2304, 0.7415]], "relaxed_in": "r²SCAN+rVV10", "before_relaxation": {"source": "a calculated one from the Alexandria database", "space_group": "C2/m", "cell": {"a": 12.951, "b": 10.204, "c": 6.702, "beta": 97.26}, "sites": [["In", "2a", 0, 0, 0], ["Ga", "4i", 0.2047, 0, 0.6519], ["Br", "4i", 0.1943, 0, 0.2928], ["Br", "4i", 0.3782, 0, 0.7843], ["Br", "8j", 0.1107, 0.1845, 0.7592]]}}, "notes_on_the_results": {"notes": ["The crystal's relaxation moved far from the starting structure.", "Through its 6 Br, In shares edges with 2 Ga, and corners with 2 Ga. Through its 4 Br, Ga shares an edge with 1 In, and a corner with 1 In.", "The strongest bonds, judged by their lengths, form chains, and the shortest contact between those is Br–Br at 3.73 Å.", "In r²SCAN+rVV10, a gap as narrow as this crystal's is often half the real one, or less."]}, "run_times": {"relaxation_and_ground_state": ["The learned potential PET-MAD, first guess at the structure, which DFT may not use (11 atoms): 14 s on 4 vCPUs (Intel Xeon).", "r²SCAN+rVV10 single point, 2 runs (11 atoms): 8 s (50 k-points, light settings) and 14 s (24 k-points, spin-polarised) on 4 vCPUs (Intel Xeon).", "r²SCAN+rVV10 single point, 15 runs (spin-polarised, light settings): from 6 s (11 atoms, 50 k-points) to 19 s (22 atoms, 25 k-points) on 16 vCPUs (Intel Xeon), summing to 2.6 min.", "r²SCAN+rVV10 relaxation, 5 runs (spin-polarised): from 19 s (11 atoms, 120 k-points, 2 steps) to 59 s (22 atoms, 120 k-points, 5 steps) on 16 vCPUs (Intel Xeon), summing to 2.9 min.", "r²SCAN+rVV10 single point with band energies, 2 runs (22 atoms, 120 k-points, spin-polarised): 46 s (bands at 35 k-points) and 82 s (bands at 64 k-points) on 16 vCPUs (Intel Xeon).", "Together these used 2.1 vCPU-hours."]}}